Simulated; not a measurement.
{"formula": "Be2SnGeAs4", "space_group": "I-4", "property": "point defect", "of": {"defect": "interstitial H"}, "method": {"name": "HSE06 supercell at one k-point, with the atoms held where r²SCAN left them after a search in PBEsol, and corrected for its size", "program": "VASP 6.6.1, with our DFT code for the band gap and the permittivities, our DFT code for the step to the valence-band top, and pydefect 0.10.1 for the correction", "known_error": "Hydrogen's levels were 0.09 eV from measured ones on average in eight semiconductors. Any check of this hybrid's levels against measurement, here or in the notes, used r²SCAN's step from the supercell's highest filled level to the valence-band top. None was repeated with the hybrid's own step, which is used here. That step is calculated in our DFT code, and is taken to be the same in VASP."}, "notes": ["Charges from +1 to −1 were calculated, in a supercell of 48 atoms whose images lie 10.3 Å apart. There, at one mean-value k-point, away from Γ, VASP relaxed ten defect structures with PBEsol, and then, with r²SCAN, the best at each charge that the defect held. A relaxation stops, often at its first step in the second functional, once it is predicted to gain under 4 meV more in the first or 8 meV in the second, and that gain is counted. One that runs out of steps may have up to 50 meV left. The size correction (after Kumagai and Oba) uses a static permittivity of 12.8 to 12.9 by axis.", "Only its likeliest places were calculated, so a lower one may have been missed. Only the nearest neighbours are listed, so longer bonds may be left out.", "The remaining notes are on the crystal's structure and ground state.", "With spin–orbit coupling a gap in r²SCAN is usually too narrow, so it needn't be nearer the real one than the gap without."], "values": {"host_band_gap_eV": 1.3, "stable_charges": [1, -1], "transition_levels": [{"charges": "+1/-1", "above_valence_band_eV": 0.86, "below_conduction_band_eV": 0.44}]}, "structure": {"cell": {"a": 5.509, "c": 11.079}, "sites": [["Be", "2a", 0, 0, 0], ["Be", "2c", 0, 0.5, 0.25], ["Sn", "2b", 0, 0, 0.5], ["Ge", "2d", 0, 0.5, 0.75], ["As", "8g", 0.21, 0.2363, 0.1298]], "relaxed_in": "r²SCAN", "starting_structure": "a calculated one from the Open Quantum Materials Database"}, "ground_state": {"method": "r²SCAN", "program": "our DFT code", "energy_above_hull_meV_per_atom": 11, "magnetic_order": "none"}, "notes_on_the_results": {"notes": ["VASP then ran HSE06 on three of the defect's structures and on the perfect cell, with the atoms held. Those are the states that were stable in r²SCAN or might become so, and the hybrid hasn't tested any other charge. The valence-band top is the perfect cell's highest level, moved by HSE06's own step from its k-point to the true top, and the gap of 1.3 eV is HSE06's by our DFT code. These values leave out spin–orbit coupling, which narrows the ground state's gap by 0.10 eV. The step from the perfect cell's highest filled level to the valence-band top is 0.64 eV, by two HSE06 runs in our DFT code on r²SCAN's structures: the perfect supercell at its one k-point, and the crystal's own cell on a k-mesh. Having only one k-point shifts that level, usually downwards through the exact exchange, and counting the step from it cancels that error.", "As the Fermi level rises through the gap, the defect's charge goes from +1 to −1. (+1/−1) lies 0.86 eV above the valence-band top and 0.44 eV below the conduction-band bottom. It takes more than one electron at once (negative U), and there the charge 0 lies 0.41 eV higher by a hydrogen-like estimate.", "Counting from the valence-band top, the study from r²SCAN's energies, in the same gap, has (+1/−1) at 0.84 eV.", "At a charge of +1, it has 1 As at 1.55 Å and 1 Be at 1.67 Å. At a charge of −1, it has 1 As at 1.59 Å.", "The remaining notes are on the crystal's structure and ground state.", "At its size, the gap in r²SCAN is typically 20 to 40% too narrow, by our tests, and can be under half the real one."]}, "run_times": {"this_property": ["Our DFT code, r²SCAN single point (8 atoms, 4×4×4 k-mesh): 7 s on 4 vCPUs (AMD EPYC).", "Our DFT code, HSE06 single point with band energies (8 atoms, 5×5×5 k-mesh, bands at 2 k-points): 60 s on 16 vCPUs (AMD EPYC).", "Our DFT code, r²SCAN single point with band energies (8 atoms, 128 k-points, bands at 4 k-points): 23 s on 4 vCPUs (Intel Xeon).", "Our DFT code, r²SCAN DFPT Γ-point phonons, permittivity and Born charges with their ground state (8 atoms, 128 k-points, 432-point k-mesh for the density and further k-points of its own for the field's response): 59 s on 16 vCPUs (AMD EPYC).", "pydefect, finite-size charge corrections, 12 runs: 2 to 3 s each on 4 vCPUs, summing to 29 s.", "Our DFT code, HSE06 single point of the perfect supercell for the step to the valence-band top (48 atoms, 1 k-point): 17 s on 16 vCPUs (Intel Xeon).", "Our DFT code, HSE06 single point with band edges for the step to the valence-band top (8 atoms, 125 k-points): 21 s on 16 vCPUs (Intel Xeon).", "Its runs, timed or not, include those on the perfect crystal, and the semilocal search for the defect's structures."]}}